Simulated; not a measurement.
{"formula": "SrIrSn2Ge", "space_group": "I4mm", "property": "plasma frequency and Fermi velocity", "method": {"name": "r²SCAN", "program": "The DFT code and BoltzTraP2 26.3.1", "known_error": "In our tests on 28 metals, its plasma frequencies missed the measured ones by 13% in the median and were mostly too high, most of all in the magnets Fe and FeSn, at 1.7 and 2.6 times the measured."}, "notes": ["BoltzTraP2 interpolated the bands from 399 irreducible k-points. The sums over the Fermi surface are at 300 K, without spin–orbit coupling. The plasma frequency is Drude's, unscreened. All electrons are taken to have one mean free path λ, which isn't calculated. Correlations that make electrons heavier are left out."], "structure": {"cell": {"a": 4.714, "c": 10.757}, "sites": [["Sr", "2a", 0, 0, 0], ["Ir", "2a", 0, 0, 0.3542], ["Sn", "4b", 0, 0.5, 0.2436], ["Ge", "2a", 0, 0, 0.5735]], "relaxed_in": "r²SCAN", "starting_structure": "a calculated one from the Open Quantum Materials Database"}, "values": {"plasma_frequency_eV": 3.78, "rms_fermi_velocity_1e5_m_per_s": 5.91, "resistivity_times_mean_free_path_1e-16_ohm_m2": 20.9, "lowest_plasma_frequency_eV": 3.39, "highest_plasma_frequency_eV": 4.47, "resistivity_times_mean_free_path_along_best_axis_1e-16_ohm_m2": 15.1, "resistivity_times_mean_free_path_along_worst_axis_1e-16_ohm_m2": 25.9}, "ground_state": {"method": "r²SCAN", "program": "dft", "energy_above_hull_meV_per_atom": 9, "magnetic_order": "none"}, "notes_on_the_results": {"notes": ["The plasma frequency is 3.39 eV in the ab plane and 4.47 along c, with a root mean square of 3.78. On their own k-mesh, these sums have 0.38 states per eV and atom at the Fermi level.", "The resistivity times λ is 25.9 × 10⁻¹⁶ Ω m² in the ab plane and 15.1 along c, with a harmonic mean of 20.9."]}, "run_times": {"this_property": ["r²SCAN single point with band energies, 4 runs (5 atoms, 400 k-points): from 17 s (bands at 66 k-points) to 40 s (bands at 320 k-points) on 4 vCPUs (AMD EPYC), summing to 2.0 min.", "r²SCAN single point with band energies (5 atoms, 400 k-points, bands at 399 k-points): 12 s on 16 vCPUs (AMD EPYC).", "BoltzTraP2, band interpolation and Boltzmann transport, 3 runs (5 atoms, 4 bands): from 6 s (161 irreducible k-points) to 8 s (399 irreducible k-points) on 4 vCPUs (AMD EPYC), summing to 21 s.", "Together these used 13 vCPU-minutes."]}}